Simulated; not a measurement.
{"material": "amorphous Ga₀.₅Hf₀.₅O₁.₅N₀.₁₇ on GaN", "family": "amorphous insulators on GaN and silicon carbide", "design": {"channel": "GaN", "host": "Hf", "guest": "Ga", "share": 0.5, "nitrogen": 0.1}, "what": "one cell of amorphous Ga₀.₅Hf₀.₅O₁.₅N₀.₁₇", "formula": "Ga21Hf21N7O63", "method": "Quenched from the melt with the learned potential PET-MAD, which also gave the vibrations, and relaxed with its cell in r²SCAN (our DFT code). The gap with vibrations is from one snapshot, so its difference from the gap at rest is noisy. A gap is at Γ. It passes over one filled level for every 20 anions, and up to as many empty ones that are spread over fewer than ten atoms. The optical permittivity is from r²SCAN in VASP.", "check_against_measurements": {"summary": "Barriers for holes were compared with 18 photoemission values from three groups, mostly of simple oxides on GaN. A change of insulator within one group's values was 0.63 eV off, against 1.03 eV for predicting no change, but among the metal oxides alone it was hardly better than predicting no change. Barriers for electrons failed the same check (1.6 eV off, no better than no change), and oxynitrides, the interface's own dipole and the other properties are unchecked.", "properties": {"barrier for holes": {"bar": "missed, with an error in a change of 0.63 eV, where 0.5 was allowed and predicting no change gives 1.03", "least_change_taken_as_resolved": "0.65 eV"}}, "failed": {"barrier for electrons": "an error in a change of 1.63 eV, against a bar of 0.50 and 1.60 for predicting no change"}}, "known_limit": "Against 12 measured cases on GaN and SiC, ten of this method's conduction edges were within about 0.8 eV, as often high as low. MgO's was about 3 eV too low, and that of an oxide of Al and Ti 1.5 eV too high. So a change in the barrier for electrons between insulators was no better than predicting none.", "caveats": ["By our own rule, a cell is partly crystallised if its cations' strongest Bragg peak is over half a perfect crystal's. Glassy ones have 0.15 to 0.4 of it, and some lie between.", "The hybrid's gaps of these glasses can miss those of real films by about 2 eV either way. Silica's is 9.9 eV against a measured 8.9 (Afanas'ev and Stesmans, 2000), and MgO's barriers on GaN are 2.3 eV for holes and 0.1 for electrons, against a measured 1.2 and 2.8 (Supardan and colleagues, 2019)."], "quench_ps": 13.8, "partly_crystallised": false, "density_g_cm3": 7.168, "optical_permittivity_zz": 3.935, "gap_ev": {"r2scan": 3.596, "hse06": 4.634, "dielectric_dependent_pbe0": 5.411, "dielectric_dependent_pbe0_with_vibrations": 5.202}, "cations": {"Ga": {"anions_around": 4.143, "median_bond_angstrom": 1.889}, "Hf": {"anions_around": 6.19, "median_bond_angstrom": 2.103}}, "largest_force_left_ev_angstrom": 0.047, "structure_from_learned_potential": {"lattice_angstrom": [[11.327, 0.0, 0.0], [0.0, 11.327, 0.0], [0.0, 0.0, 11.327]], "sites_fractional": [["O", 0.5989, 0.0988, 0.651], ["O", 0.0533, 0.9975, 0.6843], ["O", 0.2056, 0.3842, 0.1881], ["Ga", 0.2798, 0.8053, 0.6979], ["O", 0.901, 0.0233, 0.2273], ["Hf", 0.8918, 0.6277, 0.6889], ["Hf", 0.4141, 0.463, 0.7822], ["O", 0.9477, 0.2717, 0.5545], ["Hf", 0.7657, 0.1475, 0.5726], ["O", 0.4931, 0.7715, 0.0571], ["O", 0.1992, 0.867, 0.1137], ["O", 0.6766, 0.0094, 0.4581], ["N", 0.4002, 0.7551, 0.2987], ["O", 0.4346, 0.523, 0.1188], ["O", 0.0246, 0.2747, 0.3225], ["Hf", 0.6489, 0.4302, 0.6051], ["Ga", 0.5658, 0.2108, 0.7614], ["Hf", 0.004, 0.4056, 0.4612], ["O", 0.7869, 0.0196, 0.9008], ["Hf", 0.1981, 0.5867, 0.5627], ["O", 0.2128, 0.8503, 0.856], ["Ga", 0.5564, 0.7173, 0.6711], ["Ga", 0.7921, 0.364, 0.09], ["Ga", 0.1612, 0.7665, 0.988], ["O", 0.3418, 0.71, 0.5626], ["O", 0.8828, 0.8764, 0.0679], ["O", 0.3468, 0.1917, 0.1402], ["O", 0.2862, 0.9687, 0.667], ["Ga", 0.6817, 0.1376, 0.9694], ["O", 0.0248, 0.7673, 0.2498], ["N", 0.4041, 0.0012, 0.4416], ["O", 0.889, 0.5727, 0.8622], ["Ga", 0.0541, 0.8038, 0.4987], ["O", 0.6608, 0.9, 0.2419], ["N", 0.5352, 0.1687, 0.9131], ["O", 0.2562, 0.4769, 0.7053], ["Hf", 0.2072, 0.7764, 0.2778], ["O", 0.9179, 0.7527, 0.5663], ["Ga", 0.0575, 0.3053, 0.1645], ["N", 0.8219, 0.2383, 0.9779], ["O", 0.9397, 0.9151, 0.4129], ["Ga", 0.2849, 0.3724, 0.3342], ["O", 0.696, 0.4606, 0.0078], ["O", 0.995, 0.3572, 0.8151], ["O", 0.1357, 0.6678, 0.4146], ["Hf", 0.7164, 0.0675, 0.2878], ["Ga", 0.5047, 0.8566, 0.1945], ["Ga", 0.1776, 0.3552, 0.8183], ["Ga", 0.981, 0.4658, 0.9392], ["N", 0.334, 0.3601, 0.9165], ["O", 0.8061, 0.4944, 0.6155], ["O", 0.1267, 0.1186, 0.503], ["Hf", 0.013, 0.5928, 0.1924], ["O", 0.1411, 0.4712, 0.9338], ["Ga", 0.3923, 0.2147, 0.9806], ["Hf", 0.2756, 0.4917, 0.0525], ["O", 0.6457, 0.2814, 0.4952], ["O", 0.8414, 0.6581, 0.1637], ["O", 0.0267, 0.0134, 0.9125], ["O", 0.0295, 0.5296, 0.5957], ["O", 0.433, 0.7795, 0.7718], ["O", 0.7759, 0.734, 0.3755], ["O", 0.1871, 0.8793, 0.4346], ["O", 0.161, 0.055, 0.2787], ["Hf", 0.5983, 0.5945, 0.0362], ["Ga", 0.4231, 0.8102, 0.4546], ["O", 0.7092, 0.3861, 0.2406], ["O", 0.2786, 0.0902, 0.9447], ["O", 0.1949, 0.6161, 0.1876], ["O", 0.4962, 0.3389, 0.6914], ["O", 0.9253, 0.5141, 0.3402], ["Hf", 0.7491, 0.5674, 0.3129], ["O", 0.9113, 0.7907, 0.8099], ["Ga", 0.0442, 0.1666, 0.6417], ["O", 0.7294, 0.0919, 0.1149], ["Hf", 0.9066, 0.0629, 0.0447], ["O", 0.4225, 0.4687, 0.3514], ["O", 0.8345, 0.1465, 0.4051], ["Hf", 0.8609, 0.7285, 0.9677], ["O", 0.7191, 0.2899, 0.7185], ["O", 0.7256, 0.7187, 0.667], ["O", 0.6934, 0.712, 0.9533], ["Hf", 0.7561, 0.835, 0.5263], ["Hf", 0.0105, 0.0918, 0.3636], ["O", 0.2789, 0.6561, 0.9673], ["N", 0.5617, 0.8274, 0.5472], ["Ga", 0.4186, 0.1078, 0.299], ["O", 0.0317, 0.6741, 0.024], ["Hf", 0.5664, 0.3406, 0.3494], ["O", 0.6393, 0.4979, 0.4347], ["O", 0.892, 0.1478, 0.7213], ["O", 0.5338, 0.5561, 0.6654], ["O", 0.1819, 0.4275, 0.4499], ["O", 0.3889, 0.2547, 0.3718], ["Ga", 0.252, 0.0133, 0.509], ["Ga", 0.4154, 0.7326, 0.9242], ["Hf", 0.1803, 0.0249, 0.8131], ["Ga", 0.8552, 0.2747, 0.819], ["O", 0.1362, 0.7345, 0.6491], ["Ga", 0.4508, 0.6014, 0.2636], ["O", 0.6097, 0.6224, 0.2193], ["Hf", 0.233, 0.0532, 0.1201], ["O", 0.3998, 0.9837, 0.1891], ["O", 0.0647, 0.1592, 0.0917], ["O", 0.5746, 0.1714, 0.2826], ["Hf", 0.9018, 0.9642, 0.7779], ["Ga", 0.5341, 0.9966, 0.5447], ["O", 0.8063, 0.973, 0.6272], ["N", 0.955, 0.4279, 0.103], ["Hf", 0.8659, 0.8369, 0.2469], ["O", 0.4856, 0.5797, 0.8961], ["O", 0.1663, 0.2054, 0.7469]]}, "structure_after_r2scan": {"lattice_angstrom": [[11.194, -0.032, 0.167], [-0.032, 11.476, -0.131], [0.167, -0.131, 11.399]], "sites_fractional": [["O", 0.5851, 0.097, 0.6651], ["O", 0.0598, 0.0016, 0.683], ["O", 0.2076, 0.3908, 0.1827], ["Ga", 0.2876, 0.8041, 0.7066], ["O", 0.9186, 0.0782, 0.2303], ["Hf", 0.8892, 0.6376, 0.6778], ["Hf", 0.4181, 0.4657, 0.783], ["O", 0.9826, 0.2751, 0.5419], ["Hf", 0.7523, 0.1392, 0.5823], ["O", 0.4993, 0.7709, 0.0566], ["O", 0.1945, 0.8723, 0.1202], ["O", 0.6638, 0.016, 0.4675], ["N", 0.3923, 0.7521, 0.2968], ["O", 0.432, 0.5304, 0.1107], ["O", 0.0264, 0.3035, 0.3132], ["Hf", 0.6571, 0.4252, 0.6035], ["Ga", 0.569, 0.2166, 0.7737], ["Hf", 0.9967, 0.4259, 0.471], ["O", 0.7853, 0.0129, 0.9014], ["Hf", 0.2158, 0.5777, 0.562], ["O", 0.2137, 0.8544, 0.8594], ["Ga", 0.5563, 0.7113, 0.6607], ["Ga", 0.7909, 0.3579, 0.087], ["Ga", 0.1657, 0.7723, 0.9916], ["O", 0.3496, 0.7063, 0.5629], ["O", 0.8803, 0.8778, 0.0795], ["O", 0.349, 0.1999, 0.1376], ["O", 0.291, 0.9629, 0.6681], ["Ga", 0.6798, 0.1221, 0.9812], ["O", 0.0064, 0.7578, 0.2628], ["N", 0.4001, 0.99, 0.4472], ["O", 0.8955, 0.5833, 0.8488], ["Ga", 0.0785, 0.7823, 0.5194], ["O", 0.6527, 0.8881, 0.2444], ["N", 0.5422, 0.1791, 0.9252], ["O", 0.2619, 0.4755, 0.7035], ["Hf", 0.1909, 0.7782, 0.2765], ["O", 0.9231, 0.7645, 0.5538], ["Ga", 0.0594, 0.3138, 0.1496], ["N", 0.822, 0.2263, 0.9831], ["O", 0.8461, 0.9174, 0.3726], ["Ga", 0.2826, 0.3666, 0.3276], ["O", 0.7005, 0.4546, 0.0027], ["O", 0.9917, 0.3574, 0.8145], ["O", 0.154, 0.6657, 0.4193], ["Hf", 0.7368, 0.0546, 0.2991], ["Ga", 0.4958, 0.855, 0.1943], ["Ga", 0.1812, 0.3547, 0.8229], ["Ga", 0.9766, 0.4741, 0.9302], ["N", 0.3346, 0.3632, 0.9147], ["O", 0.8244, 0.4866, 0.589], ["O", 0.1385, 0.1232, 0.5053], ["Hf", 0.0036, 0.592, 0.187], ["O", 0.1398, 0.4767, 0.9306], ["Ga", 0.3911, 0.2218, 0.9815], ["Hf", 0.2721, 0.4995, 0.051], ["O", 0.6417, 0.276, 0.5033], ["O", 0.8297, 0.6415, 0.1585], ["O", 0.0249, 0.0101, 0.9116], ["O", 0.0392, 0.5455, 0.5973], ["O", 0.4382, 0.7721, 0.7728], ["O", 0.7562, 0.7087, 0.3827], ["O", 0.1617, 0.888, 0.4303], ["O", 0.1659, 0.0831, 0.2808], ["Hf", 0.6069, 0.5905, 0.0374], ["Ga", 0.4253, 0.8069, 0.4502], ["O", 0.7045, 0.3735, 0.2375], ["O", 0.2841, 0.0903, 0.9434], ["O", 0.1858, 0.6214, 0.1811], ["O", 0.5032, 0.3396, 0.7006], ["O", 0.9234, 0.5172, 0.3362], ["Hf", 0.742, 0.5496, 0.3141], ["O", 0.9097, 0.7972, 0.7956], ["Ga", 0.0539, 0.1704, 0.6428], ["O", 0.7286, 0.0744, 0.1233], ["Hf", 0.9115, 0.0664, 0.0521], ["O", 0.4216, 0.4601, 0.3394], ["O", 0.8377, 0.1479, 0.4266], ["Hf", 0.8695, 0.7424, 0.955], ["O", 0.7236, 0.2889, 0.7218], ["O", 0.726, 0.7079, 0.655], ["O", 0.7032, 0.7092, 0.9568], ["Hf", 0.7525, 0.8411, 0.5117], ["Hf", 0.0182, 0.1436, 0.3688], ["O", 0.282, 0.6605, 0.9649], ["N", 0.5602, 0.8273, 0.5468], ["Ga", 0.425, 0.0959, 0.3164], ["O", 0.0288, 0.683, 0.0213], ["Hf", 0.5635, 0.3259, 0.3529], ["O", 0.6329, 0.4816, 0.4365], ["O", 0.8947, 0.1501, 0.7139], ["O", 0.5364, 0.551, 0.6592], ["O", 0.1835, 0.432, 0.4486], ["O", 0.3852, 0.2485, 0.3707], ["Ga", 0.2453, 0.0056, 0.5136], ["Ga", 0.4266, 0.7276, 0.9251], ["Hf", 0.1826, 0.0262, 0.8171], ["Ga", 0.8559, 0.2675, 0.8256], ["O", 0.1468, 0.7298, 0.6581], ["Ga", 0.4451, 0.5978, 0.2615], ["O", 0.6074, 0.6108, 0.2199], ["Hf", 0.2388, 0.0645, 0.1242], ["O", 0.4004, 0.9882, 0.1933], ["O", 0.0757, 0.1691, 0.0787], ["O", 0.583, 0.1569, 0.2994], ["Hf", 0.9018, 0.9701, 0.7725], ["Ga", 0.5229, 0.9929, 0.5581], ["O", 0.7985, 0.9688, 0.6309], ["N", 0.952, 0.4297, 0.0929], ["Hf", 0.8275, 0.8079, 0.2377], ["O", 0.4977, 0.5785, 0.8949], ["O", 0.1692, 0.2052, 0.7541]]}, "run_times": ["r²SCAN and HSE06 on the channel's crystal in our DFT code (4 atoms): 11 s on 16 vCPUs (Intel Xeon).", "melt, quench and vibrations of the glass with PET-MAD, 6 runs (112 atoms): 1,540 to 2,683 s each on 4 vCPUs (AMD EPYC, Intel Xeon).", "r²SCAN relaxation of the glass in our DFT code, 6 runs (112 atoms): 340 to 745 s each on 16 vCPUs (AMD EPYC, Intel Xeon).", "levels of the glass in our DFT code, once with HSE06 and twice with dielectric-dependent PBE0, 6 runs (112 atoms): 468 to 1,020 s each on 16 vCPUs (AMD EPYC).", "melt and quench of the insulator on the channel with PET-MAD, 10 runs (294 atoms): 734 to 3,215 s each on 16 vCPUs (AMD EPYC, Intel Xeon).", "r²SCAN relaxation of the stack in our DFT code, 10 runs (384 atoms): 381 to 881 s each on 16 vCPUs (AMD EPYC, Intel Xeon)."]}